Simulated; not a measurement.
{"material": "amorphous Si₁O₀.₈N₀.₈ on 4H-SiC", "family": "amorphous insulators on GaN and silicon carbide", "design": {"channel": "4H-SiC", "host": "Si", "guest": null, "share": 0.4, "nitrogen": 0.5}, "what": "one periodic stack of amorphous Si₁O₀.₈N₀.₈ and 4H-SiC(0001), with two interfaces", "formula": "C120H24N42O41Si166", "method": "Quenched from the melt with the learned potential PET-MAD, and partly relaxed in r²SCAN with the channel's inner planes held. The barriers use this stack's line-up, HSE06 edges for the channel, and dielectric-dependent PBE0 edges for the vibrating glass. The channel is two mirrored halves, whose backs are capped with hydrogen and face each other across a gap.", "check_against_measurements": {"summary": "Barriers for holes were compared with 18 photoemission values from three groups, mostly of simple oxides on GaN. A change of insulator within one group's values was 0.63 eV off, against 1.03 eV for predicting no change, but among the metal oxides alone it was hardly better than predicting no change. Barriers for electrons failed the same check (1.6 eV off, no better than no change), and oxynitrides, the interface's own dipole and the other properties are unchecked.", "properties": {"barrier for holes": {"bar": "missed, with an error in a change of 0.63 eV, where 0.5 was allowed and predicting no change gives 1.03", "least_change_taken_as_resolved": "0.65 eV"}}, "failed": {"barrier for electrons": "an error in a change of 1.63 eV, against a bar of 0.50 and 1.60 for predicting no change"}}, "known_limit": "Against 12 measured cases on GaN and SiC, ten of this method's conduction edges were within about 0.8 eV, as often high as low. MgO's was about 3 eV too low, and that of an oxide of Al and Ti 1.5 eV too high. So a change in the barrier for electrons between insulators was no better than predicting none.", "caveats": ["By our own rule, a cell is partly crystallised if its cations' strongest Bragg peak is over half a perfect crystal's. Glassy ones have 0.15 to 0.4 of it, and some lie between.", "The hybrid's gaps of these glasses can miss those of real films by about 2 eV either way. Silica's is 9.9 eV against a measured 8.9 (Afanas'ev and Stesmans, 2000), and MgO's barriers on GaN are 2.3 eV for holes and 0.1 for electrons, against a measured 1.2 and 2.8 (Supardan and colleagues, 2019)."], "against_photoemission": "This very pair wasn't compared. In the check's SiO₂ on 4H-SiC, the insulator's conduction edge over the channel's valence edge is 0.13 eV above one group's measured value, and the barrier for holes is 0.88 eV above one group's measured value. Nitrogen moves the valence edge, and this design may miss by another amount.", "quench_ps": 13.8, "partly_crystallised": false, "strongest_bragg_peak_of_the_cations": 0.215, "barriers_ev": {"electrons": 1.993, "holes": 1.298}, "r2scan_gap_at_one_k_point_ev": 0.127, "largest_force_left_ev_angstrom": 0.1, "structure_from_learned_potential": {"lattice_angstrom": [[9.228, 5.328, 0.0], [-9.228, 5.328, 0.0], [0.0, 0.0, 45.103]], "sites_fractional": [["Si", 0.9965, 0.4929, 0.6082], ["Si", 0.1564, 0.8259, 0.6086], ["Si", 0.9988, 0.9963, 0.608], ["Si", 0.1647, 0.3261, 0.6079], ["Si", 0.3236, 0.6679, 0.6084], ["Si", 0.331, 0.1644, 0.6057], ["Si", 0.5034, 0.5002, 0.6089], ["Si", 0.6564, 0.8279, 0.6075], ["Si", 0.4907, 0.9991, 0.6097], ["Si", 0.6652, 0.3344, 0.6096], ["Si", 0.8315, 0.6688, 0.6071], ["Si", 0.8337, 0.1665, 0.6087], ["C", 0.159, 0.6623, 0.5932], ["C", 0.3262, 0.9945, 0.594], ["C", 0.1631, 0.1629, 0.5924], ["C", 0.3325, 0.5001, 0.5967], ["C", 0.4928, 0.8331, 0.5943], ["C", 0.4991, 0.3327, 0.5938], ["C", 0.6637, 0.6659, 0.5931], ["C", 0.8291, 0.9966, 0.5957], ["C", 0.6635, 0.1651, 0.5961], ["C", 0.8314, 0.4988, 0.5944], ["C", 0.9964, 0.832, 0.5931], ["C", 0.9992, 0.3294, 0.5936], ["Si", 0.165, 0.666, 0.5518], ["Si", 0.3319, 0.9983, 0.552], ["Si", 0.1656, 0.1657, 0.5513], ["Si", 0.3334, 0.5002, 0.5528], ["Si", 0.4983, 0.8336, 0.5521], ["Si", 0.5005, 0.3338, 0.5519], ["Si", 0.6661, 0.6664, 0.5516], ["Si", 0.8327, 0.9995, 0.5525], ["Si", 0.6659, 0.1665, 0.5528], ["Si", 0.8331, 0.4998, 0.5522], ["Si", 0.9997, 0.8331, 0.5516], ["Si", 1.0, 0.3327, 0.5518], ["C", 0.1667, 0.5, 0.5379], ["C", 0.3333, 0.8333, 0.5379], ["C", 0.1667, 1.0, 0.5379], ["C", 0.3333, 0.3333, 0.5379], ["C", 0.5, 0.6667, 0.5379], ["C", 0.5, 0.1667, 0.5379], ["C", 0.6667, 0.5, 0.5379], ["C", 0.8333, 0.8333, 0.5379], ["C", 0.6667, 1.0, 0.5379], ["C", 0.8333, 0.3333, 0.5379], ["C", 0.0, 0.6667, 0.5379], ["C", 0.0, 0.1667, 0.5379], ["Si", 0.1667, 0.5, 0.4959], ["Si", 0.3333, 0.8333, 0.4959], ["Si", 0.1667, 1.0, 0.4959], ["Si", 0.3333, 0.3333, 0.4959], ["Si", 0.5, 0.6667, 0.4959], ["Si", 0.5, 0.1667, 0.4959], ["Si", 0.6667, 0.5, 0.4959], ["Si", 0.8333, 0.8333, 0.4959], ["Si", 0.6667, 1.0, 0.4959], ["Si", 0.8333, 0.3333, 0.4959], ["Si", 0.0, 0.6667, 0.4959], ["Si", 0.0, 0.1667, 0.4959], ["C", 0.1667, 0.6667, 0.482], ["C", 0.3333, 0.0, 0.482], ["C", 0.1667, 0.1667, 0.482], ["C", 0.3333, 0.5, 0.482], ["C", 0.5, 0.8333, 0.482], ["C", 0.5, 0.3333, 0.482], ["C", 0.6667, 0.6667, 0.482], ["C", 0.8333, 0.0, 0.482], ["C", 0.6667, 0.1667, 0.482], ["C", 0.8333, 0.5, 0.482], ["C", 0.0, 0.8333, 0.482], ["C", 0.0, 0.3333, 0.482], ["Si", 0.1667, 0.6667, 0.4401], ["Si", 0.3333, 0.0, 0.4401], ["Si", 0.1667, 0.1667, 0.4401], ["Si", 0.3333, 0.5, 0.4401], ["Si", 0.5, 0.8333, 0.4401], ["Si", 0.5, 0.3333, 0.4401], ["Si", 0.6667, 0.6667, 0.4401], ["Si", 0.8333, 0.0, 0.4401], ["Si", 0.6667, 0.1667, 0.4401], ["Si", 0.8333, 0.5, 0.4401], ["Si", 0.0, 0.8333, 0.4401], ["Si", 0.0, 0.3333, 0.4401], ["C", 1.0, 0.5, 0.4263], ["C", 0.1667, 0.8333, 0.4263], ["C", 0.0, 0.0, 0.4263], ["C", 0.1667, 0.3333, 0.4263], ["C", 0.3333, 0.6667, 0.4263], ["C", 0.3333, 0.1667, 0.4263], ["C", 0.5, 0.5, 0.4263], ["C", 0.6667, 0.8333, 0.4263], ["C", 0.5, 1.0, 0.4263], ["C", 0.6667, 0.3333, 0.4263], ["C", 0.8333, 0.6667, 0.4263], ["C", 0.8333, 0.1667, 0.4263], ["Si", 1.0, 0.5, 0.3843], ["Si", 0.1667, 0.8333, 0.3843], ["Si", 0.0, 0.0, 0.3843], ["Si", 0.1667, 0.3333, 0.3843], ["Si", 0.3333, 0.6667, 0.3843], ["Si", 0.3333, 0.1667, 0.3843], ["Si", 0.5, 0.5, 0.3843], ["Si", 0.6667, 0.8333, 0.3843], ["Si", 0.5, 1.0, 0.3843], ["Si", 0.6667, 0.3333, 0.3843], ["Si", 0.8333, 0.6667, 0.3843], ["Si", 0.8333, 0.1667, 0.3843], ["C", 0.1667, 0.6667, 0.3703], ["C", 0.3333, 0.0, 0.3703], ["C", 0.1667, 0.1667, 0.3703], ["C", 0.3333, 0.5, 0.3703], ["C", 0.5, 0.8333, 0.3703], ["C", 0.5, 0.3333, 0.3703], ["C", 0.6667, 0.6667, 0.3703], ["C", 0.8333, 0.0, 0.3703], ["C", 0.6667, 0.1667, 0.3703], ["C", 0.8333, 0.5, 0.3703], ["C", 0.0, 0.8333, 0.3703], ["C", 0.0, 0.3333, 0.3703], ["H", 0.1667, 0.6667, 0.3466], ["H", 0.3333, 0.0, 0.3466], ["H", 0.1667, 0.1667, 0.3466], ["H", 0.3333, 0.5, 0.3466], ["H", 0.5, 0.8333, 0.3466], ["H", 0.5, 0.3333, 0.3466], ["H", 0.6667, 0.6667, 0.3466], ["H", 0.8333, 0.0, 0.3466], ["H", 0.6667, 0.1667, 0.3466], ["H", 0.8333, 0.5, 0.3466], ["H", 0.0, 0.8333, 0.3466], ["H", 0.0, 0.3333, 0.3466], ["Si", 0.9959, 0.5048, 0.9982], ["Si", 0.1671, 0.8399, 0.0069], ["Si", 0.9958, 0.0078, 0.9996], ["Si", 0.1665, 0.3315, 0.9963], ["Si", 0.3292, 0.6688, 0.0005], ["Si", 0.3326, 0.1751, 0.9967], ["Si", 0.5014, 0.5035, 0.9984], ["Si", 0.6614, 0.8365, 0.0015], ["Si", 0.504, 0.0077, 0.0011], ["Si", 0.6688, 0.339, 0.0019], ["Si", 0.8294, 0.667, 0.0027], ["Si", 0.8337, 0.1714, 0.0027], ["C", 0.1634, 0.6692, 0.0134], ["C", 0.3347, 0.0067, 0.0128], ["C", 0.1648, 0.1687, 0.0135], ["C", 0.3317, 0.5007, 0.0123], ["C", 0.4947, 0.8361, 0.0147], ["C", 0.5006, 0.338, 0.0133], ["C", 0.6648, 0.6705, 0.0146], ["C", 0.8296, 0.0013, 0.0151], ["C", 0.6673, 0.1718, 0.0159], ["C", 0.8349, 0.5038, 0.0155], ["C", 0.9986, 0.8391, 0.0127], ["C", 0.0045, 0.341, 0.0126], ["Si", 0.1661, 0.6661, 0.0564], ["Si", 0.3341, 0.002, 0.0561], ["Si", 0.1667, 0.1681, 0.0551], ["Si", 0.3328, 0.499, 0.0549], ["Si", 0.4993, 0.8337, 0.0562], ["Si", 0.4995, 0.3346, 0.0553], ["Si", 0.6654, 0.6665, 0.0561], ["Si", 0.8329, 0.0003, 0.0564], ["Si", 0.667, 0.1676, 0.0568], ["Si", 0.8335, 0.4996, 0.0566], ["Si", 0.9996, 0.835, 0.0564], ["Si", 0.0017, 0.3352, 0.0551], ["C", 0.1667, 0.5, 0.0697], ["C", 0.3333, 0.8333, 0.0697], ["C", 0.1667, 1.0, 0.0697], ["C", 0.3333, 0.3333, 0.0697], ["C", 0.5, 0.6667, 0.0697], ["C", 0.5, 0.1667, 0.0697], ["C", 0.6667, 0.5, 0.0697], ["C", 0.8333, 0.8333, 0.0697], ["C", 0.6667, 1.0, 0.0697], ["C", 0.8333, 0.3333, 0.0697], ["C", 0.0, 0.6667, 0.0697], ["C", 0.0, 0.1667, 0.0697], ["Si", 0.1667, 0.5, 0.1116], ["Si", 0.3333, 0.8333, 0.1116], ["Si", 0.1667, 1.0, 0.1116], ["Si", 0.3333, 0.3333, 0.1116], ["Si", 0.5, 0.6667, 0.1116], ["Si", 0.5, 0.1667, 0.1116], ["Si", 0.6667, 0.5, 0.1116], ["Si", 0.8333, 0.8333, 0.1116], ["Si", 0.6667, 1.0, 0.1116], ["Si", 0.8333, 0.3333, 0.1116], ["Si", 0.0, 0.6667, 0.1116], ["Si", 0.0, 0.1667, 0.1116], ["C", 0.1667, 0.6667, 0.1256], ["C", 0.3333, 0.0, 0.1256], ["C", 0.1667, 0.1667, 0.1256], ["C", 0.3333, 0.5, 0.1256], ["C", 0.5, 0.8333, 0.1256], ["C", 0.5, 0.3333, 0.1256], ["C", 0.6667, 0.6667, 0.1256], ["C", 0.8333, 0.0, 0.1256], ["C", 0.6667, 0.1667, 0.1256], ["C", 0.8333, 0.5, 0.1256], ["C", 0.0, 0.8333, 0.1256], ["C", 0.0, 0.3333, 0.1256], ["Si", 0.1667, 0.6667, 0.1675], ["Si", 0.3333, 0.0, 0.1675], ["Si", 0.1667, 0.1667, 0.1675], ["Si", 0.3333, 0.5, 0.1675], ["Si", 0.5, 0.8333, 0.1675], ["Si", 0.5, 0.3333, 0.1675], ["Si", 0.6667, 0.6667, 0.1675], ["Si", 0.8333, 0.0, 0.1675], ["Si", 0.6667, 0.1667, 0.1675], ["Si", 0.8333, 0.5, 0.1675], ["Si", 0.0, 0.8333, 0.1675], ["Si", 0.0, 0.3333, 0.1675], ["C", 1.0, 0.5, 0.1813], ["C", 0.1667, 0.8333, 0.1813], ["C", 0.0, 0.0, 0.1813], ["C", 0.1667, 0.3333, 0.1813], ["C", 0.3333, 0.6667, 0.1813], ["C", 0.3333, 0.1667, 0.1813], ["C", 0.5, 0.5, 0.1813], ["C", 0.6667, 0.8333, 0.1813], ["C", 0.5, 1.0, 0.1813], ["C", 0.6667, 0.3333, 0.1813], ["C", 0.8333, 0.6667, 0.1813], ["C", 0.8333, 0.1667, 0.1813], ["Si", 1.0, 0.5, 0.2233], ["Si", 0.1667, 0.8333, 0.2233], ["Si", 0.0, 0.0, 0.2233], ["Si", 0.1667, 0.3333, 0.2233], ["Si", 0.3333, 0.6667, 0.2233], ["Si", 0.3333, 0.1667, 0.2233], ["Si", 0.5, 0.5, 0.2233], ["Si", 0.6667, 0.8333, 0.2233], ["Si", 0.5, 1.0, 0.2233], ["Si", 0.6667, 0.3333, 0.2233], ["Si", 0.8333, 0.6667, 0.2233], ["Si", 0.8333, 0.1667, 0.2233], ["C", 0.1667, 0.6667, 0.2373], ["C", 0.3333, 0.0, 0.2373], ["C", 0.1667, 0.1667, 0.2373], ["C", 0.3333, 0.5, 0.2373], ["C", 0.5, 0.8333, 0.2373], ["C", 0.5, 0.3333, 0.2373], ["C", 0.6667, 0.6667, 0.2373], ["C", 0.8333, 0.0, 0.2373], ["C", 0.6667, 0.1667, 0.2373], ["C", 0.8333, 0.5, 0.2373], ["C", 0.0, 0.8333, 0.2373], ["C", 0.0, 0.3333, 0.2373], ["H", 0.1667, 0.6667, 0.261], ["H", 0.3333, 0.0, 0.261], ["H", 0.1667, 0.1667, 0.261], ["H", 0.3333, 0.5, 0.261], ["H", 0.5, 0.8333, 0.261], ["H", 0.5, 0.3333, 0.261], ["H", 0.6667, 0.6667, 0.261], ["H", 0.8333, 0.0, 0.261], ["H", 0.6667, 0.1667, 0.261], ["H", 0.8333, 0.5, 0.261], ["H", 0.0, 0.8333, 0.261], ["H", 0.0, 0.3333, 0.261], ["N", 0.0788, 0.5224, 0.8475], ["O", 0.3165, 0.1828, 0.7412], ["Si", 0.5342, 0.7564, 0.673], ["O", 0.9218, 0.3473, 0.8028], ["Si", 0.1608, 0.0699, 0.8784], ["Si", 0.8457, 0.6801, 0.8941], ["N", 0.9337, 0.1571, 0.9116], ["O", 0.3445, 0.7367, 0.8414], ["N", 0.1964, 0.6774, 0.7543], ["O", 0.8548, 0.1861, 0.6449], ["Si", 0.4808, 0.6023, 0.7141], ["Si", 0.8249, 0.0459, 0.7501], ["N", 0.4963, 0.876, 0.6907], ["Si", 0.3772, 0.366, 0.8696], ["Si", 0.0753, 0.3325, 0.7253], ["O", 0.55, 0.6714, 0.8576], ["Si", 0.29, 0.5924, 0.7597], ["Si", 0.8722, 0.0384, 0.882], ["N", 0.6403, 0.7552, 0.7032], ["Si", 0.8141, 0.5125, 0.9485], ["Si", 0.8288, 0.226, 0.8988], ["Si", 0.6886, 0.527, 0.6598], ["Si", 0.6206, 0.3216, 0.8459], ["N", 0.995, 0.011, 0.8618], ["N", 0.504, 0.5309, 0.9607], ["Si", 0.2667, 0.3798, 0.8073], ["N", 0.4964, 0.4684, 0.7296], ["N", 0.024, 0.9927, 0.6467], ["O", 0.648, 0.3987, 0.7607], ["Si", 0.5793, 0.7821, 0.8854], ["Si", 0.1768, 0.1539, 0.6568], ["O", 0.9706, 0.0163, 0.9639], ["O", 0.1043, 0.2425, 0.8027], ["Si", 0.4889, 0.6831, 0.9503], ["N", 0.5006, 0.1693, 0.695], ["O", 0.186, 0.7973, 0.9354], ["O", 0.3002, 0.6841, 0.6442], ["Si", 0.1068, 0.8258, 0.9083], ["O", 0.9044, 0.3989, 0.8981], ["O", 0.5264, 0.9023, 0.8827], ["N", 0.2953, 0.4338, 0.8453], ["Si", 0.5432, 0.5164, 0.9235], ["N", 0.0119, 0.4829, 0.6466], ["Si", 0.986, 0.8234, 0.661], ["O", 0.824, 0.6488, 0.9671], ["N", 0.9692, 0.6275, 0.7984], ["O", 0.9171, 0.8371, 0.805], ["N", 0.1238, 0.7945, 0.6469], ["O", 0.7995, 0.2912, 0.6909], ["N", 0.7996, 0.6741, 0.7505], ["O", 0.0023, 0.6608, 0.8906], ["O", 0.1584, 0.1223, 0.9122], ["O", 0.4004, 0.5869, 0.6822], ["O", 0.6276, 0.8124, 0.6432], ["Si", 0.6607, 0.3097, 0.6834], ["Si", 0.9389, 0.8285, 0.7326], ["Si", 0.5689, 0.853, 0.7232], ["N", 0.2589, 0.5336, 0.7972], ["Si", 0.1433, 0.6506, 0.6614], ["N", 0.3886, 0.3729, 0.9087], ["Si", 0.3508, 0.3462, 0.7484], ["O", 0.5611, 0.276, 0.8125], ["Si", 0.177, 0.769, 0.722], ["N", 0.555, 0.4299, 0.8591], ["O", 0.4713, 0.0074, 0.6455], ["O", 0.2913, 0.1952, 0.86], ["N", 0.7885, 0.1289, 0.867], ["O", 0.0436, 0.315, 0.6912], ["Si", 0.94, 0.4843, 0.8212], ["O", 0.2157, 0.1586, 0.6917], ["N", 0.3237, 0.6678, 0.9616], ["Si", 0.1703, 0.6345, 0.9417], ["N", 0.2352, 0.4173, 0.7422], ["N", 0.7249, 0.5419, 0.9166], ["O", 0.3217, 0.1656, 0.6418], ["N", 0.6978, 0.3445, 0.9638], ["Si", 0.3278, 0.116, 0.709], ["O", 0.5321, 0.041, 0.9655], ["Si", 0.6423, 0.5983, 0.8437], ["N", 0.7034, 0.4822, 0.6965], ["Si", 0.8362, 0.6738, 0.7885], ["N", 0.6746, 0.3645, 0.6471], ["N", 0.6711, 0.5723, 0.807], ["O", 0.539, 0.5127, 0.645], ["Si", 0.2677, 0.2497, 0.9361], ["N", 0.5632, 0.0061, 0.826], ["O", 0.5204, 0.8134, 0.7945], ["Si", 0.4397, 0.9912, 0.6817], ["O", 0.5709, 0.1834, 0.8676], ["N", 0.6626, 0.003, 0.741], ["O", 0.6273, 0.8237, 0.9657], ["O", 0.9552, 0.8236, 0.9144], ["O", 0.2679, 0.8528, 0.8003], ["N", 0.8232, 0.058, 0.7894], ["Si", 0.1272, 0.7493, 0.7777], ["N", 0.4454, 0.6916, 0.7414], ["Si", 0.6044, 0.0505, 0.8616], ["Si", 0.9289, 0.3255, 0.6673], ["Si", 0.8831, 0.8707, 0.8381], ["O", 0.7977, 0.427, 0.8431], ["N", 0.3894, 0.3627, 0.7863], ["O", 0.7508, 0.8795, 0.8939], ["Si", 0.4101, 0.8524, 0.8137], ["N", 0.8131, 0.7085, 0.8588], ["N", 0.9532, 0.2335, 0.75], ["O", 0.1749, 0.577, 0.9078], ["N", 0.8294, 0.6824, 0.6459], ["Si", 0.251, 0.5657, 0.8344], ["N", 0.2857, 0.9387, 0.705], ["N", 0.1245, 0.6363, 0.6977], ["O", 0.2, 0.9397, 0.8832], ["O", 0.9619, 0.8203, 0.697], ["N", 0.5194, 0.6661, 0.9145], ["N", 0.3375, 0.1868, 0.9605], ["Si", 0.6725, 0.9503, 0.808], ["N", 0.9981, 0.537, 0.959], ["O", 0.9177, 0.966, 0.7404], ["N", 0.0868, 0.8292, 0.7487], ["O", 0.1632, 0.2913, 0.6439], ["N", 0.8307, 0.1716, 0.965], ["N", 0.1468, 0.299, 0.9572], ["Si", 0.5642, 0.3993, 0.7909], ["Si", 0.6741, 0.514, 0.7326], ["Si", 0.6808, 0.179, 0.9527], ["O", 0.7433, 0.8933, 0.8341], ["Si", 0.9582, 0.2312, 0.7884], ["O", 0.6811, 0.1741, 0.9174], ["Si", 0.0462, 0.5318, 0.8835], ["Si", 0.9717, 0.1594, 0.9481]]}, "structure_after_r2scan": {"lattice_angstrom": [[9.228, 5.328, 0.0], [-9.228, 5.328, 0.0], [0.0, 0.0, 45.103]], "sites_fractional": [["Si", 0.999, 0.4915, 0.6077], ["Si", 0.1595, 0.8244, 0.6082], ["Si", 0.0011, 0.9947, 0.6077], ["Si", 0.167, 0.3245, 0.6076], ["Si", 0.3268, 0.6663, 0.6079], ["Si", 0.3336, 0.1635, 0.6052], ["Si", 0.5062, 0.499, 0.6084], ["Si", 0.6581, 0.8262, 0.6067], ["Si", 0.4935, 0.9975, 0.6092], ["Si", 0.6674, 0.3329, 0.609], ["Si", 0.8336, 0.6677, 0.6065], ["Si", 0.8362, 0.1653, 0.6082], ["C", 0.1617, 0.6609, 0.5929], ["C", 0.3288, 0.9937, 0.5938], ["C", 0.1651, 0.1615, 0.592], ["C", 0.3345, 0.4985, 0.5965], ["C", 0.4949, 0.8321, 0.5938], ["C", 0.5011, 0.3314, 0.5934], ["C", 0.6658, 0.665, 0.5926], ["C", 0.831, 0.9953, 0.5955], ["C", 0.6658, 0.1637, 0.5958], ["C", 0.8338, 0.4981, 0.5941], ["C", 0.9988, 0.8308, 0.5927], ["C", 0.0014, 0.3281, 0.5932], ["Si", 0.1654, 0.6657, 0.5517], ["Si", 0.3321, 0.9981, 0.552], ["Si", 0.1658, 0.1654, 0.5512], ["Si", 0.3337, 0.4998, 0.5528], ["Si", 0.4986, 0.8334, 0.552], ["Si", 0.5007, 0.3335, 0.5519], ["Si", 0.6664, 0.6662, 0.5515], ["Si", 0.8331, 0.9993, 0.5525], ["Si", 0.6663, 0.1662, 0.5528], ["Si", 0.8336, 0.4998, 0.5522], ["Si", 0.9999, 0.8329, 0.5515], ["Si", 0.0004, 0.3325, 0.5518], ["C", 0.1667, 0.5, 0.5379], ["C", 0.3333, 0.8333, 0.5379], ["C", 0.1667, 1.0, 0.5379], ["C", 0.3333, 0.3333, 0.5379], ["C", 0.5, 0.6667, 0.5379], ["C", 0.5, 0.1667, 0.5379], ["C", 0.6667, 0.5, 0.5379], ["C", 0.8333, 0.8333, 0.5379], ["C", 0.6667, 1.0, 0.5379], ["C", 0.8333, 0.3333, 0.5379], ["C", 0.0, 0.6667, 0.5379], ["C", 0.0, 0.1667, 0.5379], ["Si", 0.1667, 0.5, 0.4959], ["Si", 0.3333, 0.8333, 0.4959], ["Si", 0.1667, 1.0, 0.4959], ["Si", 0.3333, 0.3333, 0.4959], ["Si", 0.5, 0.6667, 0.4959], ["Si", 0.5, 0.1667, 0.4959], ["Si", 0.6667, 0.5, 0.4959], ["Si", 0.8333, 0.8333, 0.4959], ["Si", 0.6667, 1.0, 0.4959], ["Si", 0.8333, 0.3333, 0.4959], ["Si", 0.0, 0.6667, 0.4959], ["Si", 0.0, 0.1667, 0.4959], ["C", 0.1667, 0.6667, 0.482], ["C", 0.3333, 0.0, 0.482], ["C", 0.1667, 0.1667, 0.482], ["C", 0.3333, 0.5, 0.482], ["C", 0.5, 0.8333, 0.482], ["C", 0.5, 0.3333, 0.482], ["C", 0.6667, 0.6667, 0.482], ["C", 0.8333, 0.0, 0.482], ["C", 0.6667, 0.1667, 0.482], ["C", 0.8333, 0.5, 0.482], ["C", 0.0, 0.8333, 0.482], ["C", 0.0, 0.3333, 0.482], ["Si", 0.1667, 0.6667, 0.4401], ["Si", 0.3333, 0.0, 0.4401], ["Si", 0.1667, 0.1667, 0.4401], ["Si", 0.3333, 0.5, 0.4401], ["Si", 0.5, 0.8333, 0.4401], ["Si", 0.5, 0.3333, 0.4401], ["Si", 0.6667, 0.6667, 0.4401], ["Si", 0.8333, 0.0, 0.4401], ["Si", 0.6667, 0.1667, 0.4401], ["Si", 0.8333, 0.5, 0.4401], ["Si", 0.0, 0.8333, 0.4401], ["Si", 0.0, 0.3333, 0.4401], ["C", 1.0, 0.5, 0.4263], ["C", 0.1667, 0.8333, 0.4263], ["C", 0.0, 0.0, 0.4263], ["C", 0.1667, 0.3333, 0.4263], ["C", 0.3333, 0.6667, 0.4263], ["C", 0.3333, 0.1667, 0.4263], ["C", 0.5, 0.5, 0.4263], ["C", 0.6667, 0.8333, 0.4263], ["C", 0.5, 1.0, 0.4263], ["C", 0.6667, 0.3333, 0.4263], ["C", 0.8333, 0.6667, 0.4263], ["C", 0.8333, 0.1667, 0.4263], ["Si", 1.0, 0.5, 0.3843], ["Si", 0.1667, 0.8333, 0.3843], ["Si", 0.0, 0.0, 0.3843], ["Si", 0.1667, 0.3333, 0.3843], ["Si", 0.3333, 0.6667, 0.3843], ["Si", 0.3333, 0.1667, 0.3843], ["Si", 0.5, 0.5, 0.3843], ["Si", 0.6667, 0.8333, 0.3843], ["Si", 0.5, 1.0, 0.3843], ["Si", 0.6667, 0.3333, 0.3843], ["Si", 0.8333, 0.6667, 0.3843], ["Si", 0.8333, 0.1667, 0.3843], ["C", 0.1667, 0.6667, 0.3703], ["C", 0.3333, 0.0, 0.3703], ["C", 0.1667, 0.1667, 0.3703], ["C", 0.3333, 0.5, 0.3703], ["C", 0.5, 0.8333, 0.3703], ["C", 0.5, 0.3333, 0.3703], ["C", 0.6667, 0.6667, 0.3703], ["C", 0.8333, 0.0, 0.3703], ["C", 0.6667, 0.1667, 0.3703], ["C", 0.8333, 0.5, 0.3703], ["C", 0.0, 0.8333, 0.3703], ["C", 0.0, 0.3333, 0.3703], ["H", 0.1667, 0.6667, 0.3466], ["H", 0.3333, 0.0, 0.3466], ["H", 0.1667, 0.1667, 0.3466], ["H", 0.3333, 0.5, 0.3466], ["H", 0.5, 0.8333, 0.3466], ["H", 0.5, 0.3333, 0.3466], ["H", 0.6667, 0.6667, 0.3466], ["H", 0.8333, 0.0, 0.3466], ["H", 0.6667, 0.1667, 0.3466], ["H", 0.8333, 0.5, 0.3466], ["H", 0.0, 0.8333, 0.3466], ["H", 0.0, 0.3333, 0.3466], ["Si", 0.9984, 0.504, 0.9979], ["Si", 0.169, 0.8389, 0.006], ["Si", 0.9975, 0.0059, 0.9994], ["Si", 0.1691, 0.33, 0.9959], ["Si", 0.3323, 0.6682, 0.0002], ["Si", 0.3348, 0.1736, 0.9963], ["Si", 0.5037, 0.5027, 0.9982], ["Si", 0.6635, 0.8356, 0.0012], ["Si", 0.5062, 0.0071, 0.0005], ["Si", 0.6706, 0.3379, 0.0012], ["Si", 0.8313, 0.6663, 0.0023], ["Si", 0.8359, 0.1701, 0.0021], ["C", 0.1658, 0.6685, 0.0132], ["C", 0.3367, 0.0056, 0.0125], ["C", 0.1669, 0.1675, 0.0133], ["C", 0.3338, 0.4999, 0.0122], ["C", 0.497, 0.836, 0.0145], ["C", 0.5025, 0.3368, 0.0131], ["C", 0.6671, 0.6699, 0.0144], ["C", 0.8313, 0.0003, 0.0149], ["C", 0.6694, 0.1711, 0.0155], ["C", 0.8366, 0.503, 0.0152], ["C", 0.0002, 0.8379, 0.0127], ["C", 0.0062, 0.3399, 0.0123], ["Si", 0.1664, 0.6661, 0.0563], ["Si", 0.3342, 0.0015, 0.0559], ["Si", 0.1669, 0.1677, 0.0549], ["Si", 0.3331, 0.4987, 0.0548], ["Si", 0.4996, 0.8338, 0.056], ["Si", 0.5, 0.3345, 0.0551], ["Si", 0.6659, 0.6664, 0.0559], ["Si", 0.8329, 0.0, 0.0562], ["Si", 0.6673, 0.1674, 0.0565], ["Si", 0.8336, 0.4994, 0.0563], ["Si", 0.0, 0.8348, 0.0563], ["Si", 0.0019, 0.335, 0.055], ["C", 0.1667, 0.5, 0.0697], ["C", 0.3333, 0.8333, 0.0697], ["C", 0.1667, 1.0, 0.0697], ["C", 0.3333, 0.3333, 0.0697], ["C", 0.5, 0.6667, 0.0697], ["C", 0.5, 0.1667, 0.0697], ["C", 0.6667, 0.5, 0.0697], ["C", 0.8333, 0.8333, 0.0697], ["C", 0.6667, 1.0, 0.0697], ["C", 0.8333, 0.3333, 0.0697], ["C", 0.0, 0.6667, 0.0697], ["C", 0.0, 0.1667, 0.0697], ["Si", 0.1667, 0.5, 0.1116], ["Si", 0.3333, 0.8333, 0.1116], ["Si", 0.1667, 1.0, 0.1116], ["Si", 0.3333, 0.3333, 0.1116], ["Si", 0.5, 0.6667, 0.1116], ["Si", 0.5, 0.1667, 0.1116], ["Si", 0.6667, 0.5, 0.1116], ["Si", 0.8333, 0.8333, 0.1116], ["Si", 0.6667, 1.0, 0.1116], ["Si", 0.8333, 0.3333, 0.1116], ["Si", 0.0, 0.6667, 0.1116], ["Si", 0.0, 0.1667, 0.1116], ["C", 0.1667, 0.6667, 0.1256], ["C", 0.3333, 0.0, 0.1256], ["C", 0.1667, 0.1667, 0.1256], ["C", 0.3333, 0.5, 0.1256], ["C", 0.5, 0.8333, 0.1256], ["C", 0.5, 0.3333, 0.1256], ["C", 0.6667, 0.6667, 0.1256], ["C", 0.8333, 0.0, 0.1256], ["C", 0.6667, 0.1667, 0.1256], ["C", 0.8333, 0.5, 0.1256], ["C", 0.0, 0.8333, 0.1256], ["C", 0.0, 0.3333, 0.1256], ["Si", 0.1667, 0.6667, 0.1675], ["Si", 0.3333, 0.0, 0.1675], ["Si", 0.1667, 0.1667, 0.1675], ["Si", 0.3333, 0.5, 0.1675], ["Si", 0.5, 0.8333, 0.1675], ["Si", 0.5, 0.3333, 0.1675], ["Si", 0.6667, 0.6667, 0.1675], ["Si", 0.8333, 0.0, 0.1675], ["Si", 0.6667, 0.1667, 0.1675], ["Si", 0.8333, 0.5, 0.1675], ["Si", 0.0, 0.8333, 0.1675], ["Si", 0.0, 0.3333, 0.1675], ["C", 1.0, 0.5, 0.1813], ["C", 0.1667, 0.8333, 0.1813], ["C", 0.0, 0.0, 0.1813], ["C", 0.1667, 0.3333, 0.1813], ["C", 0.3333, 0.6667, 0.1813], ["C", 0.3333, 0.1667, 0.1813], ["C", 0.5, 0.5, 0.1813], ["C", 0.6667, 0.8333, 0.1813], ["C", 0.5, 1.0, 0.1813], ["C", 0.6667, 0.3333, 0.1813], ["C", 0.8333, 0.6667, 0.1813], ["C", 0.8333, 0.1667, 0.1813], ["Si", 1.0, 0.5, 0.2233], ["Si", 0.1667, 0.8333, 0.2233], ["Si", 0.0, 0.0, 0.2233], ["Si", 0.1667, 0.3333, 0.2233], ["Si", 0.3333, 0.6667, 0.2233], ["Si", 0.3333, 0.1667, 0.2233], ["Si", 0.5, 0.5, 0.2233], ["Si", 0.6667, 0.8333, 0.2233], ["Si", 0.5, 1.0, 0.2233], ["Si", 0.6667, 0.3333, 0.2233], ["Si", 0.8333, 0.6667, 0.2233], ["Si", 0.8333, 0.1667, 0.2233], ["C", 0.1667, 0.6667, 0.2373], ["C", 0.3333, 0.0, 0.2373], ["C", 0.1667, 0.1667, 0.2373], ["C", 0.3333, 0.5, 0.2373], ["C", 0.5, 0.8333, 0.2373], ["C", 0.5, 0.3333, 0.2373], ["C", 0.6667, 0.6667, 0.2373], ["C", 0.8333, 0.0, 0.2373], ["C", 0.6667, 0.1667, 0.2373], ["C", 0.8333, 0.5, 0.2373], ["C", 0.0, 0.8333, 0.2373], ["C", 0.0, 0.3333, 0.2373], ["H", 0.1667, 0.6667, 0.261], ["H", 0.3333, 0.0, 0.261], ["H", 0.1667, 0.1667, 0.261], ["H", 0.3333, 0.5, 0.261], ["H", 0.5, 0.8333, 0.261], ["H", 0.5, 0.3333, 0.261], ["H", 0.6667, 0.6667, 0.261], ["H", 0.8333, 0.0, 0.261], ["H", 0.6667, 0.1667, 0.261], ["H", 0.8333, 0.5, 0.261], ["H", 0.0, 0.8333, 0.261], ["H", 0.0, 0.3333, 0.261], ["N", 0.0919, 0.5203, 0.8468], ["O", 0.3258, 0.1786, 0.7405], ["Si", 0.5373, 0.7496, 0.6722], ["O", 0.9367, 0.3441, 0.8019], ["Si", 0.1714, 0.0679, 0.8779], ["Si", 0.8543, 0.6778, 0.8936], ["N", 0.9418, 0.1536, 0.9112], ["O", 0.3593, 0.7327, 0.8404], ["N", 0.2091, 0.6736, 0.7533], ["O", 0.8607, 0.1852, 0.6442], ["Si", 0.4883, 0.5958, 0.7131], ["Si", 0.8385, 0.0441, 0.7492], ["N", 0.5076, 0.8738, 0.6898], ["Si", 0.389, 0.3626, 0.8689], ["Si", 0.087, 0.335, 0.7246], ["O", 0.5628, 0.6664, 0.8576], ["Si", 0.305, 0.591, 0.7592], ["Si", 0.883, 0.0344, 0.8818], ["N", 0.6465, 0.7476, 0.7013], ["Si", 0.8191, 0.5118, 0.9483], ["Si", 0.8369, 0.2217, 0.8981], ["Si", 0.695, 0.5262, 0.6595], ["Si", 0.6327, 0.3173, 0.8449], ["N", 0.0059, 0.0085, 0.8611], ["N", 0.5078, 0.5298, 0.9603], ["Si", 0.2793, 0.3757, 0.8065], ["N", 0.5059, 0.4618, 0.728], ["N", 0.0303, 0.9903, 0.6461], ["O", 0.6593, 0.3961, 0.7597], ["Si", 0.5903, 0.7789, 0.8849], ["Si", 0.1814, 0.1513, 0.6567], ["O", 0.9732, 0.0135, 0.9635], ["O", 0.118, 0.2372, 0.8015], ["Si", 0.4932, 0.6814, 0.9498], ["N", 0.5079, 0.1668, 0.6937], ["O", 0.1967, 0.7958, 0.9343], ["O", 0.3059, 0.6833, 0.6436], ["Si", 0.1162, 0.8227, 0.9074], ["O", 0.9131, 0.3946, 0.8966], ["O", 0.5381, 0.899, 0.8815], ["N", 0.3081, 0.4298, 0.8444], ["Si", 0.5497, 0.515, 0.9234], ["N", 0.0185, 0.4807, 0.646], ["Si", 0.991, 0.8206, 0.6606], ["O", 0.8258, 0.6467, 0.9667], ["N", 0.9814, 0.6216, 0.7973], ["O", 0.9319, 0.8336, 0.8044], ["N", 0.1256, 0.7892, 0.6461], ["O", 0.8058, 0.2881, 0.69], ["N", 0.811, 0.6709, 0.7499], ["O", 0.0129, 0.6581, 0.8897], ["O", 0.1674, 0.1217, 0.9113], ["O", 0.4056, 0.5798, 0.6813], ["O", 0.6267, 0.8057, 0.642], ["Si", 0.6685, 0.3087, 0.6826], ["Si", 0.9502, 0.8247, 0.7322], ["Si", 0.583, 0.8492, 0.722], ["N", 0.2715, 0.5298, 0.7965], ["Si", 0.1493, 0.6484, 0.6609], ["N", 0.3978, 0.3709, 0.9081], ["Si", 0.3618, 0.3425, 0.7477], ["O", 0.5736, 0.2718, 0.8115], ["Si", 0.1878, 0.7653, 0.7214], ["N", 0.5661, 0.4245, 0.8581], ["O", 0.4749, 0.0033, 0.645], ["O", 0.3026, 0.1915, 0.8594], ["N", 0.7993, 0.124, 0.8664], ["O", 0.0507, 0.3127, 0.6906], ["Si", 0.9532, 0.4801, 0.8204], ["O", 0.223, 0.1546, 0.6913], ["N", 0.3277, 0.6652, 0.9612], ["Si", 0.1756, 0.632, 0.9413], ["N", 0.2489, 0.4169, 0.7409], ["N", 0.7324, 0.5409, 0.9161], ["O", 0.3261, 0.166, 0.6411], ["N", 0.7023, 0.3426, 0.963], ["Si", 0.3362, 0.112, 0.7084], ["O", 0.5366, 0.0401, 0.9648], ["Si", 0.6547, 0.5939, 0.8432], ["N", 0.7142, 0.4814, 0.6958], ["Si", 0.8492, 0.6697, 0.7879], ["N", 0.6811, 0.3641, 0.6464], ["N", 0.684, 0.5686, 0.8064], ["O", 0.5458, 0.5103, 0.6441], ["Si", 0.2742, 0.2488, 0.9355], ["N", 0.5758, 0.0026, 0.8248], ["O", 0.5334, 0.8113, 0.793], ["Si", 0.4497, 0.9884, 0.6814], ["O", 0.5821, 0.1785, 0.8664], ["N", 0.6788, 0.0029, 0.7383], ["O", 0.6306, 0.8218, 0.9654], ["O", 0.9656, 0.8206, 0.9139], ["O", 0.2816, 0.8486, 0.7993], ["N", 0.8342, 0.0543, 0.7882], ["Si", 0.14, 0.745, 0.777], ["N", 0.4603, 0.689, 0.7407], ["Si", 0.6161, 0.0466, 0.8603], ["Si", 0.9365, 0.3237, 0.6668], ["Si", 0.8953, 0.8673, 0.8373], ["O", 0.8097, 0.4217, 0.8419], ["N", 0.4028, 0.3609, 0.7854], ["O", 0.7617, 0.875, 0.8934], ["Si", 0.4236, 0.8489, 0.8128], ["N", 0.8259, 0.7053, 0.8581], ["N", 0.968, 0.2303, 0.7492], ["O", 0.1821, 0.5723, 0.9078], ["N", 0.8337, 0.6822, 0.6452], ["Si", 0.264, 0.562, 0.8336], ["N", 0.2955, 0.9348, 0.7042], ["N", 0.1333, 0.6326, 0.6971], ["O", 0.2093, 0.9366, 0.8823], ["O", 0.9719, 0.8158, 0.6966], ["N", 0.5255, 0.6647, 0.9142], ["N", 0.3418, 0.1849, 0.9601], ["Si", 0.6847, 0.9461, 0.807], ["N", 0.0024, 0.5378, 0.9583], ["O", 0.9288, 0.9626, 0.7392], ["N", 0.0976, 0.824, 0.748], ["O", 0.1662, 0.2875, 0.6434], ["N", 0.8348, 0.1697, 0.9642], ["N", 0.1515, 0.2964, 0.9566], ["Si", 0.5769, 0.3961, 0.7902], ["Si", 0.6846, 0.5115, 0.732], ["Si", 0.6855, 0.1778, 0.9519], ["O", 0.7546, 0.8876, 0.8328], ["Si", 0.9716, 0.2268, 0.7877], ["O", 0.6893, 0.1725, 0.9167], ["Si", 0.0565, 0.5281, 0.8827], ["Si", 0.9763, 0.1567, 0.9479]]}, "definitions": "The barrier for holes is the channel's valence edge less the insulator's, and that for electrons is the insulator's conduction edge less the channel's. By our own rule, the glass's valence edge passes over one filled level for every 20 anions, which in oxides usually puts it 0.2 to 0.7 eV under the highest, and with nitrogen can put it further. Its conduction edge passes over up to as many empty levels that are spread over fewer than ten atoms.", "run_times": ["r²SCAN and HSE06 on the channel's crystal (8 atoms): 8 s on 16 vCPUs (Intel Xeon).", "melt, quench and vibrations of the glass with PET-MAD, 6 runs (125 atoms): 1,807 to 3,124 s each on 4 vCPUs (AMD EPYC).", "r²SCAN relaxation of the glass in the DFT code, 5 runs (125 atoms): 89 to 434 s each on 16 vCPUs (AMD EPYC).", "levels of the glass in the DFT code, once with HSE06 and twice with dielectric-dependent PBE0, 5 runs (125 atoms): 281 to 481 s each on 16 vCPUs (AMD EPYC, Intel Xeon).", "r²SCAN relaxation of the glass in the DFT code, with no result: 279 s on 16 vCPUs (AMD EPYC).", "melt and quench of the insulator on the channel with PET-MAD, 10 runs (297 atoms): 744 to 2,793 s each on 16 vCPUs (AMD EPYC, Intel Xeon).", "r²SCAN relaxation of the stack in the DFT code, 10 runs (393 atoms): 163 to 406 s each on 16 vCPUs (AMD EPYC, Intel Xeon)."]}